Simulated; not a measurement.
{"formula": "MgMn2S4", "space_group": "P2/m", "property": "refractive index and optical absorption", "method": {"name": "r²SCAN by independent particles, moved to HSE06's gap, without excitons, local fields, phonons or spin–orbit coupling", "program": "dft", "known_error": "We have no test on magnets, and in our tests on 54 other crystals with direct gaps over 1.2 eV, it missed the refractive index measured below the gap by 3% on average."}, "notes": ["In a magnet one shift for all transitions is crude, and those within an ion's own shell, which colour many such crystals, are missing. Its magnetic order, with its orbitals, has less symmetry than the given structure, and so adds to any difference between polarisations. Domains, or warmth, would average that part out.", "The onsets share the error of HSE06's gap. In our tests on 44 magnetic insulators of 3d metals, HSE06 missed the measured gap, mostly an edge of absorption, by 0.7 eV on average, and was usually too wide.", "The remaining notes are on the crystal's structure and ground state.", "r²SCAN can choose the wrong magnetic order, or give one to a crystal that really has none."], "caution": "The crystal's structure or ground state is in some doubt; see the notes after the results.", "values": {"refractive_index_at_long_wavelengths": 3.2, "electronic_permittivity": 10.2, "refractive_index_at_589_nm": 3.5, "refractive_index_at_589_nm_by_polarisation": {"at 42° from c": 3.0, "along b": 3.7, "at 44° from a": 3.96}, "birefringence_at_long_wavelengths": 0.484, "birefringence_at_589_nm": 0.957, "abbe_number": null, "onset_of_direct_absorption_at_1_per_μm_eV": 1.48, "onset_above_band_gap_eV": 0.33, "onset_of_direct_absorption_at_10_per_μm_eV": 1.65, "direct_absorption_at_589_nm_per_μm": 34, "efficiency_of_an_ideal_solar_cell_0.5_μm_thick_by_direct_absorption_percent": 23.1}, "structure": {"cell": {"a": 6.032, "b": 3.404, "c": 6.354, "beta": 91.73}, "sites": [["Mg", "1a", 0, 0, 0], ["Mn", "1d", 0.5, 0, 0], ["Mn", "1f", 0, 0.5, 0.5], ["S", "2m", 0.205, 0, 0.6658], ["S", "2n", 0.2886, 0.5, 0.1599]], "relaxed_in": "r²SCAN", "starting_structure": "a calculated one from the Materials Project"}, "ground_state": {"method": "r²SCAN", "program": "dft", "energy_above_hull_meV_per_atom": 77, "magnetic_order": "antiferromagnetic"}, "notes_on_the_results": {"notes": ["Every transition is moved up by 0.55 eV, which makes the least direct gap 1.47 eV, as in HSE06. The band gap in HSE06 is 1.16 eV, and without phonons nothing is absorbed between the two.", "The transition across r²SCAN's least direct gap is weak: its Kane energy 2|p|²/m is 0.05 eV, as a mean over polarisations. No transition at that point up to 3.0 eV higher has a mean Kane energy of 1 eV.", "The polarisations' onsets lie close together: their spread, from where one reaches 1 per μm to where all do, is 0.03 eV.", "Up to 8 eV, the mean ε₂, smoothed by 0.1 eV, has peaks of 11 at 2.1 eV and 10 at 3.4 eV.", "Light of 589 nm lies above the direct gap, so the index there is the real part of a complex one, which we haven't tested and which can change fast with the wavelength. The mean index doesn't rise from 656 nm to 486, where it is 3.85 and 2.85, so it has no Abbe number.", "Sunlight (AM1.5G) offers 42.1 mA/cm² above the band gap of 1.16 eV, of which a film 500 nm thick on a mirror, with no reflection at its front, absorbs 29.4 by direct transitions. With only the radiative loss of a perfect absorber with that gap, a film's efficiency would be 23.1%. With so indirect a gap a real film also absorbs with a phonon's help, as silicon does, and could be far more efficient.", "The remaining notes are on the crystal's structure and ground state.", "The crystal's relaxation began in space group Pm with 7 atoms in the primitive cell, and ended within 0.03 Å of the higher symmetry of space group P2/m.", "Another structure of this formula, one from the Materials Project in space group Imma, lies 35 meV per atom below the crystal.", "In its magnetic order, a distortion shifts atoms by up to 0.01 Å, which is averaged out in the structure that is given.", "Without a U, the gap in r²SCAN of a compound with moments on an open d shell can be several times too narrow."]}, "run_times": {"this_property": ["HSE06 single point with band energies, 2 runs (14 atoms, 3×3×3 k-mesh, bands at 12 k-points, spin-polarised): 43 to 45 s each on 16 vCPUs (AMD EPYC).", "PBEsol+U single point, 2 runs (14 atoms, 12 k-points, spin-polarised): 8 s each on 4 vCPUs (AMD EPYC).", "PBEsol+U search for the lowest filling of the orbitals (14 atoms, 12 k-points, spin-polarised, light settings): 18 s on 4 vCPUs (AMD EPYC).", "r²SCAN single point with independent-particle optics (14 atoms, 162 k-points, 136 bands, k·p interpolation between the k-points, spin-polarised): 1.8 min on 16 vCPUs (AMD EPYC).", "r²SCAN single point with independent-particle optics (14 atoms, 162 k-points, 1 k-point for the optics, 40 empty bands, spin-polarised): 44 s on 16 vCPUs (AMD EPYC).", "Together these used 67 vCPU-minutes."]}}